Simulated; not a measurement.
{"formula": "La2Cu3AgSn4", "space_group": "P-4m2", "property": "plasma frequency and Fermi velocity", "method": {"name": "r²SCAN", "program": "The DFT code and BoltzTraP2 26.3.1", "known_error": "In our tests on 28 metals, its plasma frequencies missed the measured ones by 13% in the median and were mostly too high, most of all in the magnets Fe and FeSn, at 1.7 and 2.6 times the measured."}, "notes": ["BoltzTraP2 interpolated the bands from 1507 irreducible k-points. The sums over the Fermi surface are at 300 K, without spin–orbit coupling. The plasma frequency is Drude's, unscreened. All electrons are taken to have one mean free path λ, which isn't calculated. Correlations that make electrons heavier are left out."], "structure": {"cell": {"a": 4.545, "c": 10.755}, "sites": [["La", "2g", 0, 0.5, 0.2472], ["Cu", "1a", 0, 0, 0], ["Cu", "2g", 0, 0.5, 0.6279], ["Ag", "1b", 0.5, 0.5, 0], ["Sn", "1c", 0.5, 0.5, 0.5], ["Sn", "1d", 0, 0, 0.5], ["Sn", "2g", 0, 0.5, 0.8642]], "relaxed_in": "r²SCAN", "starting_structure": "a calculated one from the Alexandria database"}, "values": {"plasma_frequency_eV": 4.1, "rms_fermi_velocity_1e5_m_per_s": 6.23, "resistivity_times_mean_free_path_1e-16_ohm_m2": 19.3, "lowest_plasma_frequency_eV": 3.69, "highest_plasma_frequency_eV": 4.3, "resistivity_times_mean_free_path_along_best_axis_1e-16_ohm_m2": 17.4, "resistivity_times_mean_free_path_along_worst_axis_1e-16_ohm_m2": 24.4}, "ground_state": {"method": "r²SCAN", "program": "dft", "energy_above_hull_meV_per_atom": 10, "magnetic_order": "none"}, "notes_on_the_results": {"notes": ["The plasma frequency is 4.30 eV in the ab plane and 3.69 along c, with a root mean square of 4.10. On their own k-mesh, these sums have 0.37 states per eV and atom at the Fermi level.", "The resistivity times λ is 17.4 × 10⁻¹⁶ Ω m² in the ab plane and 24.4 along c, with a harmonic mean of 19.3."]}, "run_times": {"this_property": ["r²SCAN single point with band energies (10 atoms, 196 k-points, bands at 42 k-points): 28 s on 4 vCPUs (AMD EPYC).", "r²SCAN single point with band energies, 9 runs (10 atoms, 196 k-points): from 10 s (bands at 105 k-points) to 63 s (bands at 320 k-points) on 16 vCPUs, summing to 5.4 min.", "BoltzTraP2, band interpolation and Boltzmann transport, 5 runs (10 atoms): from 5 s (5 bands, 42 irreducible k-points) to 22 s (5 bands, 1,507 irreducible k-points) on 4 vCPUs (AMD EPYC), summing to 49 s.", "Together these used 92 vCPU-minutes."]}}